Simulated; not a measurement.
{"formula": "Sc2MgCo2", "space_group": "Immm", "property": "Bader charges", "method": {"name": "r²SCAN, with Bader's analysis of the density", "program": "our DFT code", "known_error": "In our tests on over 100 crystals, our DFT code's and VASP's mean charges of an element differed by 0.01 e in the median, and by about 0.3 e at most, in perchlorates, where our DFT code's match a calculation with all the electrons."}, "notes": ["A Bader charge is not an oxidation state: in a salt it's usually smaller, and in an alloy it also counts how the atoms share the space.", "Our own script averages the atoms' charges, and gives any maximum of the density on a bond between two like atoms of a non-metal or metalloid to those atoms.", "Electrons between the atoms, as in an electride, count as an atom's unless the density has a maximum there.", "The remaining notes are on the crystal's structure and ground state.", "r²SCAN puts the magnetic metals Cr, Fe and Co too low in energy beside many of their compounds, so one that has been made can seem unstable, most of all where that element is among its competing phases.", "r²SCAN can give a metal moments that are too large, or that the real one lacks, and can choose the wrong order."], "caution": "The crystal's structure or ground state is in some doubt; see the notes after the results.", "values": {"mean_charges_e": {"Sc": 1.41, "Mg": 1.4, "Co": -2.11}, "mean_basin_volumes_Å3": {"Sc": 12.3, "Mg": 6.9, "Co": 26.7}}, "structure": {"cell": {"a": 4.152, "b": 5.416, "c": 7.553}, "sites": [["Sc", "4i", 0, 0, 0.2925], ["Mg", "2b", 0, 0.5, 0.5], ["Co", "4g", 0, 0.2979, 0]], "relaxed_in": "r²SCAN", "starting_structure": "a calculated one from the Alexandria database"}, "ground_state": {"method": "r²SCAN", "program": "our DFT code", "energy_above_hull_meV_per_atom": 137, "magnetic_order": "antiferromagnetic"}, "notes_on_the_results": {"notes": ["The remaining notes are on the crystal's structure and ground state.", "In its magnetic order, a distortion strains the crystal by up to 0.2%, which is averaged out in the structure that is given."]}, "run_times": {"this_property": ["Our DFT code, r²SCAN single point with Bader charges (10 atoms, 600 k-points, spin-polarised): 36 s on 16 vCPUs (AMD EPYC)."]}}